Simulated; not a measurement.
{"material": "amorphous SiO₂/largely crystalline HfO₂ with an oxide layer of 75% Lu and 25% Ti", "family": "dipole layers between amorphous silica and largely crystalline hafnia", "design": {"dopant": "Lu", "codopant": "Ti", "share": 25}, "added_cations_1e14_per_cm2": {"Lu": 5.44, "Ti": 1.81}, "method": "Learned potentials made this structure. NEP89 quenched the two films, and PET-MAD relaxed them, and then, with every mass set to 25 u, melted the middle of the stack at 5000 K, held it at 3200 K for 4.5 ps, cooled it to 1400 K in 9 ps and then to 100 K, and relaxed it. r²SCAN at 500 eV (PAW, Γ point, dipole correction) then relaxed it for up to 12 steps, towards 0.12 eV/Å. Atoms tagged 0 stayed where the potentials put them, and those tagged 2 moved as one body. The undoped stacks' and crystalline oxides' values were calculated beforehand in the DFT code, with the same PAW files. A threshold shift is the vacuum step of a blank, which is the same stack with a layer of HfO₂, less this stack's.", "check_against_measurements": "This method missed its check: for six elements, differences between mean shifts were 0.32 V off, where 0.25 was allowed and predicting no change gives 0.44. That supports a large change's direction, and not its size. The other quantities are unchecked. No measured shift was compared for Lu. Measured with Ti alone, in other stacks: about +0.25 V for 1 nm of its oxide (Maeng et al., Applied Physics Letters 96, 082905, 2010).", "limits": "There is no silicon channel, gate metal or fixed charge, and the layer was put at the interface by hand. The potentials have no explicit long-range electrostatics. PET-MAD's energies favour large dipoles more than r²SCAN's do, so it probably exaggerates differences between layers. The slab's free faces can set its gap. The melt's height is fixed by an assumed volume for each oxide, which the added thickness mostly repeats.", "note": "This is one small glass. Its step scatters from glass to glass by 0.6 to 1.2 V, depending on the layer, so only the mean of many is a prediction. A state's shares are as the DFT code divides it among the atoms, and another division would give other shares.", "zero_of_the_shifts": "The blank only adds HfO₂ to HfO₂, which should shift nothing, yet its vacuum step lies 0.26 ± 0.05 V from that of the stack with no layer, for an unknown cause. So the zero of these shifts is unsure by about that much, and those from the blank were mostly more negative than the measured ones. This layer's mean shift is negative from the blank and positive from the stack with no layer, so the calculation doesn't show which way it moves a threshold.", "threshold_shift_of_all_cells_V": {"mean": -0.221, "standard_error": 0.071, "cells": 128, "mean_from_the_stack_with_no_layer": 0.044}, "r2SCAN": {"vacuum_step_hafnia_less_silica_eV": -1.312, "slab_gap_eV": 3.57, "highest_filled_state_shares": {"O": 0.92, "Si": 0.02, "Hf": 0.0, "Lu": 0.05, "Ti": 0.0}, "lowest_empty_state_shares": {"O": 0.2, "Si": 0.01, "Hf": 0.04, "Lu": 0.01, "Ti": 0.75}, "threshold_shift_V": 0.765, "largest_force_left_eV_per_angstrom": 0.098, "dopants": {"Lu": {"effective_coordination_number": 5.09, "oxygen_bond_angstrom": 2.207, "share_of_its_oxygens_on_Si": 0.68, "share_of_its_oxygens_on_Hf": 0.32}, "Ti": {"effective_coordination_number": 4.27, "oxygen_bond_angstrom": 1.87, "share_of_its_oxygens_on_Si": 0.4, "share_of_its_oxygens_on_Hf": 0.5}}, "Si_O_Si_bridges": 40, "oxygens_on_one_Si": 16, "O_O_bonds": 0}, "structure_from_the_learned_potentials": {"cell_angstrom": [10.5, 10.5, 29.0], "elements": "O O Si Si O O O O O Si O O O Si Si Si O O Si O Si O O Si O Si O Si O O O O O O O Si Si O Si O Si Si Si O O O Si Si O Si O O O O Si O O Si O O O O O O Si O O O O O Si O Hf O O O O Hf Hf Hf O O O O O Hf O Hf O Hf O O O O Hf Hf O O Hf O O O Hf Hf Hf O O O O Hf O O Hf O O Hf Hf O O O O O O O O Hf O Hf O O O O Hf O O O Hf Hf O Hf O O Hf O O Lu O Ti O O Lu Lu Lu O O O Ti O Lu O O O O O Lu", "tags": "010111000101001111101011001110110110000000100001010000011011101101010011221212221111212121112222121211121222112221121122122111121112122122211212111111111111111111111", "positions_angstrom": [[4.548, 9.423, 6.244], [9.846, 3.494, 9.286], [1.286, 8.733, 8.854], [0.626, 2.586, 9.673], [6.488, 6.408, 10.223], [3.996, 2.094, 11.076], [8.358, 1.677, 8.415], [8.595, 7.397, 7.708], [8.01, 4.345, 7.52], [5.084, 5.643, 9.972], [7.079, 8.586, 5.755], [0.303, 1.559, 10.897], [4.397, 6.359, 8.631], [4.321, 5.8, 7.135], [2.711, 0.097, 13.596], [4.049, 5.598, 12.989], [8.42, 8.198, 10.192], [3.61, 5.793, 18.881], [8.154, 7.0, 14.009], [0.946, 1.65, 8.397], [9.265, 7.184, 9.2], [2.76, 8.645, 8.166], [5.967, 1.424, 9.69], [9.862, 4.237, 13.855], [8.089, 6.135, 5.529], [7.242, 4.876, 6.175], [4.281, 10.47, 13.439], [4.621, 2.483, 9.653], [0.369, 4.281, 15.195], [6.336, 0.711, 5.273], [4.27, 5.783, 11.35], [1.359, 7.29, 11.918], [6.229, 2.314, 7.312], [6.038, 8.934, 11.094], [3.478, 7.058, 13.501], [0.662, 1.818, 6.786], [0.393, 9.435, 6.179], [3.767, 2.085, 8.246], [6.037, 2.273, 5.714], [2.039, 2.406, 6.21], [8.977, 3.139, 7.984], [6.831, 1.205, 8.313], [0.68, 0.036, 11.364], [0.237, 0.528, 5.88], [6.647, 10.227, 7.692], [4.456, 2.57, 5.574], [3.451, 2.866, 6.829], [8.966, 10.011, 13.56], [1.895, 8.942, 5.737], [1.964, 7.598, 13.362], [9.952, 2.892, 6.701], [6.951, 3.549, 5.203], [3.434, 4.455, 7.111], [9.718, 8.455, 5.586], [8.378, 7.651, 6.121], [5.169, 4.032, 9.59], [1.692, 3.658, 10.237], [3.227, 8.516, 6.592], [10.021, 9.965, 12.296], [7.382, 7.261, 12.606], [2.088, 0.346, 12.09], [3.613, 6.975, 6.264], [2.377, 6.977, 16.503], [9.026, 2.869, 14.069], [6.135, 9.835, 6.194], [9.31, 5.836, 10.03], [0.512, 7.299, 9.03], [7.172, 1.85, 18.536], [0.296, 9.447, 7.792], [5.799, 5.492, 6.569], [7.072, 7.714, 11.044], [1.148, 9.589, 10.174], [1.43, 0.153, 22.267], [5.265, 8.907, 21.788], [6.578, 5.837, 17.912], [0.062, 0.157, 23.74], [6.101, 7.115, 20.191], [9.268, 1.903, 23.368], [1.43, 7.153, 22.266], [9.268, 8.902, 23.37], [1.934, 9.178, 14.025], [2.716, 3.675, 16.675], [1.092, 7.149, 20.135], [9.078, 7.273, 19.478], [5.31, 7.156, 23.746], [8.2, 7.149, 17.49], [8.122, 0.153, 23.796], [5.373, 5.24, 19.592], [2.542, 1.903, 21.984], [10.195, 5.384, 19.614], [1.063, 8.866, 18.147], [3.998, 3.505, 20.002], [0.063, 7.156, 23.741], [8.122, 3.654, 23.795], [4.015, 8.902, 23.371], [6.679, 7.153, 22.272], [5.468, 3.713, 17.996], [0.015, 5.409, 21.783], [2.381, 0.071, 18.367], [7.79, 1.904, 21.984], [1.111, 5.396, 18.136], [6.374, 0.084, 20.102], [7.642, 3.763, 18.141], [1.43, 3.653, 22.267], [5.393, 8.884, 19.648], [8.122, 7.152, 23.797], [5.311, 0.155, 23.745], [7.791, 5.404, 21.983], [3.555, 8.762, 18.898], [5.406, 2.073, 19.564], [7.793, 8.903, 21.984], [5.311, 3.655, 23.746], [4.014, 5.403, 23.372], [6.641, 8.74, 18.077], [1.145, 3.762, 20.156], [4.015, 1.902, 23.373], [7.694, 10.479, 18.014], [10.059, 7.015, 16.501], [0.016, 8.908, 21.784], [5.264, 5.408, 21.789], [9.608, 2.135, 17.022], [0.062, 3.655, 23.739], [2.87, 3.654, 23.795], [9.127, 9.114, 17.494], [8.988, 5.294, 17.96], [10.424, 1.946, 19.667], [6.676, 3.784, 20.185], [6.68, 0.152, 22.273], [7.384, 0.608, 16.175], [9.206, 3.507, 19.618], [9.008, 5.632, 13.812], [2.87, 0.153, 23.795], [2.298, 7.212, 18.444], [0.015, 1.908, 21.782], [2.544, 8.904, 21.98], [1.242, 0.111, 20.118], [9.266, 5.403, 23.369], [6.679, 3.654, 22.272], [5.264, 1.909, 21.788], [2.599, 3.901, 18.601], [1.72, 0.167, 16.508], [2.869, 7.153, 23.794], [10.213, 8.933, 19.63], [2.542, 5.404, 21.982], [8.996, 8.441, 14.209], [2.22, 2.773, 12.25], [1.518, 2.02, 18.365], [8.48, 1.945, 15.627], [2.907, 4.477, 13.081], [9.701, 0.275, 14.823], [0.64, 5.556, 10.946], [0.275, 9.094, 15.899], [5.766, 0.206, 12.025], [7.411, 3.528, 16.116], [0.244, 4.133, 12.506], [9.236, 0.251, 19.491], [0.928, 5.951, 15.99], [5.284, 5.21, 13.939], [5.91, 4.998, 15.886], [4.184, 0.832, 18.64], [0.944, 6.917, 14.432], [7.371, 6.766, 15.467], [2.198, 1.534, 14.206], [7.557, 0.086, 13.096], [1.279, 2.292, 16.022]]}, "structure_after_r2SCAN": {"cell_angstrom": [10.5, 10.5, 29.0], "elements": "O O Si Si O O O O O Si O O O Si Si Si O O Si O Si O O Si O Si O Si O O O O O O O Si Si O Si O Si Si Si O O O Si Si O Si O O O O Si O O Si O O O O O O Si O O O O O Si O Hf O O O O Hf Hf Hf O O O O O Hf O Hf O Hf O O O O Hf Hf O O Hf O O O Hf Hf Hf O O O O Hf O O Hf O O Hf Hf O O O O O O O O Hf O Hf O O O O Hf O O O Hf Hf O Hf O O Hf O O Lu O Ti O O Lu Lu Lu O O O Ti O Lu O O O O O Lu", "tags": "010111000101001111101011001110110110000000100001010000011011101101010011221212221111212121112222121211121222112221121122122111121112122122211212111111111111111111111", "positions_angstrom": [[4.548, 9.423, 6.244], [9.853, 3.505, 9.278], [1.286, 8.733, 8.854], [0.656, 2.63, 9.643], [6.538, 6.433, 10.127], [4.046, 2.171, 11.058], [8.358, 1.677, 8.415], [8.595, 7.397, 7.708], [8.01, 4.345, 7.52], [5.145, 5.647, 9.918], [7.079, 8.586, 5.755], [0.393, 1.629, 10.906], [4.397, 6.359, 8.631], [4.321, 5.8, 7.135], [2.818, 0.133, 13.499], [4.114, 5.626, 12.904], [8.448, 8.242, 10.152], [3.668, 5.83, 18.616], [8.189, 7.031, 13.856], [0.946, 1.65, 8.397], [9.265, 7.189, 9.193], [2.76, 8.645, 8.166], [5.969, 1.434, 9.682], [9.892, 4.272, 13.674], [8.089, 6.135, 5.529], [7.242, 4.876, 6.175], [4.39, 10.513, 13.389], [4.644, 2.521, 9.618], [0.379, 4.294, 15.022], [6.336, 0.711, 5.273], [4.316, 5.791, 11.277], [1.552, 7.361, 11.752], [6.229, 2.314, 7.312], [6.026, 8.964, 10.958], [3.6, 7.102, 13.428], [0.662, 1.818, 6.786], [0.393, 9.435, 6.179], [3.767, 2.085, 8.246], [6.037, 2.273, 5.714], [2.039, 2.406, 6.21], [8.977, 3.139, 7.984], [6.831, 1.205, 8.313], [0.772, 0.09, 11.313], [0.237, 0.528, 5.88], [6.647, 10.227, 7.692], [4.456, 2.57, 5.574], [3.451, 2.866, 6.829], [9.026, 10.034, 13.428], [1.895, 8.942, 5.737], [2.089, 7.638, 13.226], [9.952, 2.892, 6.701], [6.951, 3.549, 5.203], [3.434, 4.455, 7.111], [9.718, 8.455, 5.586], [8.378, 7.651, 6.121], [5.24, 4.043, 9.521], [1.761, 3.701, 10.122], [3.227, 8.516, 6.592], [10.114, 9.974, 12.206], [7.358, 7.301, 12.502], [2.212, 0.355, 11.988], [3.613, 6.975, 6.264], [2.425, 7.019, 16.281], [9.055, 2.899, 13.847], [6.135, 9.835, 6.194], [9.333, 5.855, 10.042], [0.512, 7.299, 9.03], [7.218, 1.888, 18.306], [0.296, 9.447, 7.792], [5.799, 5.492, 6.569], [7.074, 7.757, 10.948], [1.191, 9.65, 10.118], [1.445, 0.196, 22.016], [5.28, 8.95, 21.537], [6.66, 5.857, 17.728], [0.077, 0.2, 23.489], [6.142, 7.164, 19.948], [9.282, 1.946, 23.116], [1.444, 7.196, 22.015], [9.282, 8.944, 23.119], [2.041, 9.205, 13.911], [2.74, 3.744, 16.444], [1.138, 7.192, 19.894], [9.134, 7.305, 19.246], [5.325, 7.199, 23.495], [8.254, 7.182, 17.267], [8.137, 0.196, 23.545], [5.416, 5.289, 19.355], [2.557, 1.946, 21.733], [10.241, 5.428, 19.375], [1.116, 8.903, 17.904], [4.049, 3.547, 19.749], [0.078, 7.199, 23.49], [8.137, 3.696, 23.543], [4.029, 8.944, 23.12], [6.694, 7.196, 22.021], [5.511, 3.744, 17.746], [0.03, 5.452, 21.532], [2.444, 0.102, 18.14], [7.805, 1.946, 21.733], [1.162, 5.448, 17.908], [6.411, 0.125, 19.86], [7.713, 3.799, 17.94], [1.445, 3.696, 22.016], [5.447, 8.928, 19.393], [8.136, 7.195, 23.546], [5.325, 0.198, 23.494], [7.806, 5.447, 21.732], [3.606, 8.805, 18.669], [5.448, 2.105, 19.314], [7.808, 8.945, 21.733], [5.326, 3.698, 23.495], [4.029, 5.445, 23.121], [6.689, 8.78, 17.829], [1.188, 3.803, 19.912], [4.03, 1.945, 23.122], [7.743, 10.521, 17.768], [10.121, 7.056, 16.296], [0.03, 8.95, 21.533], [5.279, 5.451, 21.538], [9.64, 2.155, 16.857], [0.077, 3.697, 23.488], [2.884, 3.697, 23.543], [9.18, 9.151, 17.29], [9.058, 5.323, 17.721], [10.455, 1.98, 19.405], [6.714, 3.829, 19.938], [6.694, 0.195, 22.022], [7.42, 0.66, 15.936], [9.255, 3.548, 19.405], [9.052, 5.672, 13.626], [2.885, 0.196, 23.544], [2.355, 7.256, 18.215], [0.03, 1.951, 21.531], [2.558, 8.946, 21.729], [1.275, 0.149, 19.872], [9.281, 5.446, 23.118], [6.693, 3.696, 22.021], [5.278, 1.951, 21.537], [2.639, 3.952, 18.374], [1.808, 0.199, 16.292], [2.884, 7.196, 23.543], [10.254, 8.977, 19.377], [2.557, 5.446, 21.731], [9.043, 8.464, 14.057], [2.274, 2.841, 12.176], [1.576, 2.055, 18.132], [8.533, 1.992, 15.423], [2.932, 4.554, 13.034], [9.768, 0.31, 14.676], [0.75, 5.623, 10.819], [0.371, 9.104, 15.696], [5.815, 0.258, 11.892], [7.479, 3.556, 15.912], [0.318, 4.18, 12.359], [9.274, 0.295, 19.265], [0.976, 5.978, 15.782], [5.373, 5.186, 13.785], [5.925, 4.978, 15.75], [4.246, 0.868, 18.378], [1.004, 6.94, 14.216], [7.416, 6.783, 15.302], [2.287, 1.58, 14.072], [7.635, 0.118, 12.931], [1.314, 2.322, 15.848]]}, "run_times": ["melt and quench of 2 cells with the learned potential PET-MAD, 64 runs (165 atoms): 2,186 to 5,502 s each on 4 vCPUs (AMD EPYC, Intel Xeon).", "r²SCAN relaxation, 128 runs (165 atoms): 105 to 862 s each on 16 vCPUs (AMD EPYC, Intel Xeon).", "HSE06 single point, 4 runs (165 atoms): 472 to 562 s each on 16 vCPUs (AMD EPYC)."]}